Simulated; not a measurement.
{"formula": "PrCoSi", "space_group": "P4/nmm", "property": "magnetic ordering temperature, exchange couplings and magnons", "method": {"name": "r²SCAN linear response, with a classical Monte Carlo", "program": "Our DFT code and UppASD 6.0.2"}, "notes": ["The spins are turned slightly, with all the electrons free to relax, and the energy is mapped on E = −Σ J e·e over pairs of unit vectors, so a positive J favours parallel spins.", "The Curie–Weiss temperature is much rougher than an ordering temperature, and can have the wrong sign where couplings compete.", "A coupling's neighbours are the number of such pairs that an atom of its first site has, on average.", "The remaining notes are on the crystal's structure and ground state.", "Pr is calculated as trivalent, with its 4f electrons held in the core, so their moment and levels are left out. Its PAW file is pslibrary's, regenerated with an added f projector that was set by agreement with VASP.", "r²SCAN can give a metal moments that are too large, or that the real one lacks, and can choose the wrong order."], "caution": "Some of these results are doubtful; see the notes after them.", "structure": {"origin_choice": 2, "cell": {"a": 4.035, "c": 7.185}, "sites": [["Pr", "2c", 0.25, 0.25, 0.3088], ["Co", "2a", 0.75, 0.25, 0], ["Si", "2c", 0.25, 0.25, 0.838]], "relaxed_in": "r²SCAN", "starting_structure": "a calculated one from the Materials Project"}, "values": {"neel_temperature_without_4f_moments_K": 50, "mean_field_temperature_without_4f_moments_K": 80, "curie_weiss_temperature_without_4f_moments_K": -94, "model_keeps_the_order": true, "magnon_bandwidth_meV": 453, "fastest_magnon_speed_km_per_s": 120, "slowest_magnon_speed_km_per_s": 48, "mean_spins_with_what_they_induce_μB": {"Co": 0.51}, "chief_couplings": [{"pair": "Co–Co", "distance_Å": 2.85, "neighbours": 2, "spins": "opposed", "J_meV": -18.7}, {"pair": "Co–Co", "distance_Å": 2.85, "neighbours": 2, "spins": "parallel", "J_meV": 13.8}, {"pair": "Co–Co", "distance_Å": 4.03, "neighbours": 4, "spins": "opposed", "J_meV": -3.2}, {"pair": "Co–Co", "distance_Å": 5.71, "neighbours": 2, "spins": "parallel", "J_meV": 3.1}, {"pair": "Co–Co", "distance_Å": 5.71, "neighbours": 2, "spins": "parallel", "J_meV": 1.1}, {"pair": "Co–Co", "distance_Å": 6.38, "neighbours": 4, "spins": "opposed", "J_meV": -1.6}, {"pair": "Co–Co", "distance_Å": 6.38, "neighbours": 4, "spins": "parallel", "J_meV": -0.9}, {"pair": "Co–Co", "distance_Å": 8.07, "neighbours": 4, "spins": "parallel", "J_meV": -0.9}, {"pair": "Co–Co", "distance_Å": 8.56, "neighbours": 2, "spins": "parallel", "J_meV": 1.0}, {"pair": "Co–Co", "distance_Å": 8.56, "neighbours": 2, "spins": "opposed", "J_meV": 0.2}, {"pair": "Co–Co", "distance_Å": 9.17, "neighbours": 4, "spins": "parallel", "J_meV": 0.22}, {"pair": "Co–Co", "distance_Å": 9.17, "neighbours": 4, "spins": "parallel", "J_meV": 0.07}]}, "ground_state": {"method": "r²SCAN", "program": "our DFT code", "energy_above_hull_meV_per_atom": 0, "magnetic_order_without_4f_moments": "antiferromagnetic"}, "notes_on_the_results": {"notes": ["With all its spins parallel, the crystal lies 9.2 meV per spin above this order in r²SCAN, which is far less than in the model. So its spins don't follow the model, and none of these values can be relied on.", "In this calculation it is a metal. The 4f spins of Pr are left out, since those electrons are held in the core. So these results are for the other spins alone. In the real crystal the 4f spins couple to those, which can change the order, its temperature and its magnons, most where the other spins' own couplings are weak.", "All of one atom's couplings add up to: Co +89.3 meV. In such a sum each counts as positive where it favours this order. The model fades them out between 12 and 24 Å, and each sum is of the faded ones, though the chief couplings are given whole. Pairs that the crystal's symmetry relates have different couplings in this order, which no Heisenberg model on a rigid lattice would give. One cause may be that the order strains the cell, so that the pairs' lengths differ from those listed by up to 0.05 Å. The couplings are therefore averaged for all but the magnons, and then add up to: Co +20.7 meV. In the model, parallel spins lie 22 meV per spin above this order, with the structure held.", "In the model this order is stable against every small turn, so no spiral, canting or other order lies lower.", "Moments this small change their size as they turn, which the model leaves out, so the temperatures may be wrong by a factor of two or more. Couplings that oppose this order cancel 46% of those that favour it. The Monte Carlo's figure is sensitive to errors in that share.", "The magnons are from linear spin-wave theory without anisotropy. The higher magnons would be broadened by the electrons' spin flips. The model holds these small moments at a fixed size, so its magnons may be far off.", "The response is on a k-mesh of 432 points, with a smearing of 0.1 eV.", "A metal's distant couplings converge slowly. In our test on 142 metals of up to 16 atoms, by the force theorem, a k-mesh 1.5 times as fine, with the couplings faded out by 36 Å, changed the mean-field temperature by a median 1%. It changed those stiffnesses and magnon speeds that we would give as values by a median 3%, and one in ten by over 14%, and it reversed the order's stability against small turns in 9 of the metals.", "The remaining notes are on the crystal's structure and ground state.", "Learned potentials relaxed some other structures of this formula and put them higher, and DFT didn't calculate them, so one may still be lower.", "In its magnetic order, a distortion strains the crystal by up to 0.9%, which is averaged out in the structure that is given."]}, "run_times": {"this_property": ["Our DFT code, r²SCAN single point (12 atoms, 72 k-points, spin-polarised, light settings): 17 s on 4 vCPUs (AMD EPYC).", "Our DFT code, r²SCAN single point with exchange couplings (12 atoms, 432 k-points, spin-polarised): 15 min on 16 vCPUs (Intel Xeon).", "UppASD, classical Heisenberg Monte Carlo temperature scan with the model's ground state and spin waves (4 spins and 1,996 couplings per cell, supercells of some thousands of spins): 5.8 min on 2 vCPUs (Intel Xeon).", "Together these used 4.1 vCPU-hours."]}}